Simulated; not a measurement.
{"material": "BiScO₃/KNbO₃ on KNbO₃(001)", "family": "junctions of perovskite oxides", "design": {"substrate": "KNbO3", "face": "001", "first": "BiScO3", "second": "KNbO3"}, "junction": "BiScO₃/KNbO₃ on KNbO₃(001)", "structure": "perovskite", "substrate": "KNbO₃", "face": "(001)", "method": {"program": "dft", "version": "0.2.0 for most permittivities and relaxations of superlattices", "settings": "PAW at 520 eV. Each layer is relaxed in r²SCAN as a strained bulk crystal. Its band edges are those of a dielectric-dependent hybrid, which is PBE0 with its share of exact exchange set once to the inverse of the layer's electronic permittivity in r²SCAN. r²SCAN adds the shifts from a finer k-mesh and from spin–orbit coupling. The potentials at the atoms of an r²SCAN superlattice line up the two layers, whose middles are held while the interfaces relax, and the barriers are the mean of its two interfaces'."}, "check_against_measurements": {"summary": "The barrier for holes was compared with five measured junctions (Schafranek et al., 2011; Treske et al., 2015; Baniecki et al., 2017; Kim et al., 2019; Hoffmann et al., 2026), which are too few for a verdict. Two of the five are photoemission values that their authors think 0.3 and 0.4 eV too small, and two more junctions were left out since laboratories disagree. Its mean error was 0.58 eV in a value, more than the measured values' mean size of 0.34 eV, and 0.43 eV in a change between two junctions, which beats predicting no change (0.73 eV) only through one of the five. Two barriers calculated as 1.1 eV were measured as 0.16 and 0.30 eV, and one calculated as −0.54 eV as 0.15 eV. HSE06, which hadn't been chosen beforehand, did better on the same five, with 0.37 eV in a value and 0.16 eV in a change. The barrier for electrons did worse than predicting no change, with a mean error of 1.2 eV on six junctions, whose values were derived from valence offsets and gaps, or from tunnelling fits that their authors call underestimates (Kim et al., 2017 and 2019; Cho et al., 2021). Alloys and the gaps are unchecked.", "properties": {"barrier for holes": {"bar": "missed, with too few cases, an error in a change of 0.43 eV, against a bar of 0.35 and 0.73 for predicting no change, and an error in a value of 0.58 eV, against a bar of 0.17", "least_change_taken_as_resolved": "0.75 eV"}}, "failed": {"barrier for electrons": "an error in a change of 0.83 eV, against a bar of 0.13 and 0.27 for predicting no change"}}, "warnings": "An alloy is one small ordered cell, the interfaces are undoped, and the atoms don't vibrate. Whether a layer could be grown, or would relax its strain, separate or take another structure, is untested. Each bulk layer keeps a centre of inversion, so a ferroelectric is calculated unpolarised. The superlattice's free planes can polarise. In five junctions with a titanate, barring their moves in the plane changed the r²SCAN line-up by up to 0.05 eV. Relaxed in the DFT code's r²SCAN, eleven alloys' lattice constants lay from 0.1% below to 0.8% above the interpolated ones, so an alloy's strains can be out by that much. Two B cations in equal amounts are in rock-salt order, whose gap may be far from a random alloy's. The layers share an AO plane at one interface and a BO₂ plane at the other, and the barriers are the mean of the two. Those planes leave no charge even where the cations' valences differ, so any electron gas is left out.", "definitions": "The barrier for electrons is the second layer's conduction edge less the first's, and that for holes is the first's valence edge less the second's. Of the four methods, the last is the result, and the only one that the check against measurements speaks of. The substrate only sets the lattice in the plane. Strain is positive under tension, against a lattice that in an alloy is interpolated linearly between calculated ones.", "barriers_from_the_first_layer_into_the_second_eV": {"r²SCAN": {"electrons": -1.754, "holes": 0.429}, "HSE06": {"electrons": -1.772, "holes": 0.691}, "dielectric-dependent hybrid": {"electrons": -1.708, "holes": 0.631}, "that hybrid with spin–orbit coupling": {"electrons": -1.225, "holes": 0.596}}, "calculated_alignment": "staggered (type II)", "layers": [{"material": "BiScO₃", "is_an_ordered_model_of_an_alloy": false, "strains_along_the_cell_vectors_in_the_plane_percent": [-0.79, -0.79], "principal_strains_in_the_plane_percent": [-0.79, -0.79], "strain_along_the_growth_percent": 0.53, "mean_bonds_A": {"Sc–O": 2.113}, "mean_B_O_B_angles_degrees": {"in the plane": 143.4, "across the plane": 143.7}, "electronic_permittivity_r2scan": 6.05, "share_of_exact_exchange": 0.165, "orbitals_of_the_edges_r2scan": {"valence": {"O 2p": 0.785, "Sc 4s": 0.006, "Sc 3d": 0.022, "Bi 6s": 0.16, "Bi 6p": 0.022}, "conduction": {"O 2s": 0.133, "O 2p": 0.115, "Sc 3s": 0.006, "Sc 4s": 0.013, "Sc 3d": 0.215, "Bi 6p": 0.518}}, "gap_eV": {"r²SCAN": 3.272, "HSE06": 3.909, "dielectric-dependent hybrid": 4.011, "that hybrid with spin–orbit coupling": 3.518}, "structure_before_relaxing_A": {"symbols": ["O", "O", "O", "O", "O", "O", "O", "O", "O", "O", "O", "O", "Sc", "Sc", "Sc", "Sc", "Bi", "Bi", "Bi", "Bi"], "cell": [[5.652, 0.0, 0.0], [0.0, 5.652, 0.0], [0.0, 0.0, 8.095428]], "positions": [[1.2717, 1.5543, -0.20238], [4.0977, 1.2717, 0.20238], [1.5543, 4.3803, -0.20238], [4.3803, 4.0977, 0.20238], [0.282608, 0.0, 2.023857], [2.543392, 2.826, 2.023857], [1.2717, 1.5543, 4.250094], [4.0977, 1.2717, 3.845334], [1.5543, 4.3803, 4.250094], [4.3803, 4.0977, 3.845334], [-0.282608, 0.0, 6.071571], [3.108608, 2.826, 6.071571], [0.0, 0.0, 0.0], [2.826, 2.826, 0.0], [0.0, 0.0, 4.047714], [2.826, 2.826, 4.047714], [2.826, 0.0, 2.023857], [0.0, 2.826, 2.023857], [2.826, 0.0, 6.071571], [0.0, 2.826, 6.071571]]}, "structure_after_relaxing_A": {"symbols": ["O", "O", "O", "O", "O", "O", "O", "O", "O", "O", "O", "O", "Sc", "Sc", "Sc", "Sc", "Bi", "Bi", "Bi", "Bi"], "cell": [[5.652, 0.0, 0.0], [0.0, 5.652, 0.0], [0.0, 0.0, 8.100081]], "positions": [[1.06234, 1.742966, 7.647841], [3.88834, 1.083034, 0.452239], [1.76366, 4.568966, 7.647841], [4.58966, 3.909034, 0.452239], [0.641438, 0.169965, 2.02502], [2.184562, 2.995965, 2.02502], [1.06234, 1.742966, 4.502279], [3.88834, 1.083034, 3.597801], [1.76366, 4.568966, 4.502279], [4.58966, 3.909034, 3.597801], [5.010562, -0.169965, 6.07506], [3.467438, 2.656035, 6.07506], [0.0, 0.0, 0.0], [2.826, 2.826, 0.0], [-0.0, 0.0, 4.05004], [2.826, 2.826, 4.05004], [2.873962, -0.202328, 2.02502], [-0.047962, 2.623672, 2.02502], [2.778038, 0.202328, 6.07506], [0.047962, 3.028328, 6.07506]]}}, {"material": "KNbO₃", "is_an_ordered_model_of_an_alloy": false, "strains_along_the_cell_vectors_in_the_plane_percent": [0.0, 0.0], "principal_strains_in_the_plane_percent": [0.0, 0.0], "strain_along_the_growth_percent": 0.0, "mean_bonds_A": {"Nb–O": 1.998}, "mean_B_O_B_angles_degrees": {"in the plane": 180.0, "across the plane": 180.0}, "electronic_permittivity_r2scan": 5.73, "share_of_exact_exchange": 0.174, "orbitals_of_the_edges_r2scan": {"valence": {"O 2p": 1.0}, "conduction": {"Nb 4d": 1.0}}, "gap_eV": {"r²SCAN": 1.947, "HSE06": 2.828, "dielectric-dependent hybrid": 2.934, "that hybrid with spin–orbit coupling": 2.889}, "structure_before_relaxing_A": {"symbols": ["O", "O", "O", "O", "O", "O", "O", "O", "O", "O", "O", "O", "Nb", "Nb", "Nb", "Nb", "K", "K", "K", "K"], "cell": [[5.652, 0.0, 0.0], [0.0, 5.652, 0.0], [0.0, 0.0, 7.992]], "positions": [[1.2717, 1.5543, -0.199828], [4.0977, 1.2717, 0.199828], [1.5543, 4.3803, -0.199828], [4.3803, 4.0977, 0.199828], [0.28256, 0.0, 1.998], [2.54344, 2.826, 1.998], [1.2717, 1.5543, 4.195828], [4.0977, 1.2717, 3.796172], [1.5543, 4.3803, 4.195828], [4.3803, 4.0977, 3.796172], [-0.28256, 0.0, 5.994], [3.10856, 2.826, 5.994], [0.0, 0.0, 0.0], [2.826, 2.826, 0.0], [0.0, 0.0, 3.996], [2.826, 2.826, 3.996], [2.826, 0.0, 1.998], [0.0, 2.826, 1.998], [2.826, 0.0, 5.994], [0.0, 2.826, 5.994]]}, "structure_after_relaxing_A": {"symbols": ["O", "O", "O", "O", "O", "O", "O", "O", "O", "O", "O", "O", "Nb", "Nb", "Nb", "Nb", "K", "K", "K", "K"], "cell": [[5.652, 0.0, 0.0], [0.0, 5.652, 0.0], [0.0, 0.0, 7.992261]], "positions": [[1.413109, 1.412932, 7.992041], [4.239109, 1.413068, 0.00022], [1.412891, 4.238932, 7.992041], [4.238891, 4.239068, 0.00022], [-0.000508, -0.000347, 1.998065], [2.826508, 2.825653, 1.998065], [1.413109, 1.412932, 3.99635], [4.239109, 1.413068, 3.99591], [1.412891, 4.238932, 3.99635], [4.238891, 4.239068, 3.99591], [5.652508, 0.000347, 5.994196], [2.825492, 2.826347, 5.994196], [0.0, -0.0, 0.0], [2.826, 2.826, 0.0], [0.0, -0.0, 3.99613], [2.826, 2.826, 3.99613], [2.825328, -0.000307, 1.998065], [0.000672, 2.825693, 1.998065], [2.826672, 0.000307, 5.994196], [-0.000672, 2.826307, 5.994196]]}}], "superlattice": {"thicknesses_A": {"BiScO₃": 22.3, "KNbO₃": 26.0}, "atoms_held": [1, 3, 6, 8, 11, 14, 17, 20, 23, 26, 29, 31, 34, 36, 39, 42, 45, 48, 51, 53, 56, 59, 63, 66, 70, 73, 76, 79, 82, 85, 89, 92, 95, 98, 102, 105, 108, 111, 115, 118], "structure_before_relaxing_A": {"symbols": ["O", "O", "O", "O", "O", "O", "O", "O", "O", "O", "O", "O", "O", "O", "O", "O", "O", "O", "O", "O", "O", "O", "O", "O", "O", "O", "O", "O", "O", "O", "O", "O", "O", "Sc", "Sc", "Sc", "Sc", "Sc", "Sc", "Sc", "Sc", "Sc", "Sc", "Sc", "Bi", "Bi", "Bi", "Bi", "Bi", "Bi", "Bi", "Bi", "Bi", "Bi", "Bi", "O", "O", "O", "O", "O", "O", "O", "O", "O", "O", "O", "O", "O", "O", "O", "O", "O", "O", "O", "O", "O", "O", "O", "O", "O", "O", "O", "O", "O", "O", "O", "O", "O", "O", "O", "O", "O", "O", "O", "Nb", "Nb", "Nb", "Nb", "Nb", "Nb", "Nb", "Nb", "Nb", "Nb", "Nb", "Nb", "Nb", "K", "K", "K", "K", "K", "K", "K", "K", "K", "K", "K", "K", "K"], "cell": [[5.652, 0.0, 0.0], [0.0, 5.652, 0.0], [0.0, 0.0, 48.250071]], "positions": [[1.06234, 1.742966, 47.797831], [1.06234, 1.742966, 7.647841], [1.06234, 1.742966, 15.747922], [3.88834, 1.083034, 8.55232], [3.88834, 1.083034, 16.652401], [1.76366, 4.568966, 47.797831], [1.76366, 4.568966, 7.647841], [1.76366, 4.568966, 15.747922], [4.58966, 3.909034, 8.55232], [4.58966, 3.909034, 16.652401], [0.641438, 0.169965, 2.02502], [0.641438, 0.169965, 10.125101], [0.641438, 0.169965, 18.225182], [2.184562, 2.995965, 2.02502], [2.184562, 2.995965, 10.125101], [2.184562, 2.995965, 18.225182], [1.06234, 1.742966, 4.502279], [1.06234, 1.742966, 12.60236], [1.06234, 1.742966, 20.702441], [3.88834, 1.083034, 3.597801], [3.88834, 1.083034, 11.697882], [3.88834, 1.083034, 19.797963], [1.76366, 4.568966, 4.502279], [1.76366, 4.568966, 12.60236], [1.76366, 4.568966, 20.702441], [4.58966, 3.909034, 3.597801], [4.58966, 3.909034, 11.697882], [4.58966, 3.909034, 19.797963], [5.010562, 5.482035, 6.07506], [5.010562, 5.482035, 14.175141], [3.467438, 2.656035, 6.07506], [3.467438, 2.656035, 14.175141], [3.467438, 2.656035, 22.275222], [-0.0, -0.0, 0.0], [-0.0, -0.0, 8.100081], [-0.0, -0.0, 16.200162], [2.826, 2.826, 8.100081], [2.826, 2.826, 16.200162], [-0.0, -0.0, 4.05004], [-0.0, -0.0, 12.150121], [-0.0, -0.0, 20.250202], [2.826, 2.826, 4.05004], [2.826, 2.826, 12.150121], [2.826, 2.826, 20.250202], [2.873962, 5.449672, 2.02502], [2.873962, 5.449672, 10.125101], [2.873962, 5.449672, 18.225182], [5.604038, 2.623672, 2.02502], [5.604038, 2.623672, 10.125101], [5.604038, 2.623672, 18.225182], [2.778038, 0.202328, 6.07506], [2.778038, 0.202328, 14.175141], [0.047962, 3.028328, 6.07506], [0.047962, 3.028328, 14.175141], [0.047962, 3.028328, 22.275222], [1.413109, 1.412932, 24.273068], [1.413109, 1.412932, 32.265329], [1.413109, 1.412932, 40.25759], [4.239109, 1.413068, 24.273508], [4.239109, 1.413068, 32.265769], [4.239109, 1.413068, 40.25803], [4.239109, 1.413068, 0.00022], [1.412891, 4.238932, 24.273068], [1.412891, 4.238932, 32.265329], [1.412891, 4.238932, 40.25759], [4.238891, 4.239068, 24.273508], [4.238891, 4.239068, 32.265769], [4.238891, 4.239068, 40.25803], [4.238891, 4.239068, 0.00022], [5.651492, 5.651653, 26.271353], [5.651492, 5.651653, 34.263614], [5.651492, 5.651653, 42.255875], [2.826508, 2.825653, 26.271353], [2.826508, 2.825653, 34.263614], [2.826508, 2.825653, 42.255875], [1.413109, 1.412932, 28.269638], [1.413109, 1.412932, 36.261899], [1.413109, 1.412932, 44.25416], [4.239109, 1.413068, 28.269198], [4.239109, 1.413068, 36.261459], [4.239109, 1.413068, 44.25372], [1.412891, 4.238932, 28.269638], [1.412891, 4.238932, 36.261899], [1.412891, 4.238932, 44.25416], [4.238891, 4.239068, 28.269198], [4.238891, 4.239068, 36.261459], [4.238891, 4.239068, 44.25372], [0.000508, 0.000347, 22.275223], [0.000508, 0.000347, 30.267484], [0.000508, 0.000347, 38.259745], [0.000508, 0.000347, 46.252006], [2.825492, 2.826347, 30.267484], [2.825492, 2.826347, 38.259745], [2.825492, 2.826347, 46.252006], [-0.0, -0.0, 24.273288], [-0.0, -0.0, 32.265549], [-0.0, -0.0, 40.25781], [2.826, 2.826, 24.273288], [2.826, 2.826, 32.265549], [2.826, 2.826, 40.25781], [2.826, 2.826, 0.0], [-0.0, -0.0, 28.269418], [-0.0, -0.0, 36.261679], [-0.0, -0.0, 44.25394], [2.826, 2.826, 28.269418], [2.826, 2.826, 36.261679], [2.826, 2.826, 44.25394], [2.825328, 5.651693, 26.271353], [2.825328, 5.651693, 34.263614], [2.825328, 5.651693, 42.255875], [0.000672, 2.825693, 26.271353], [0.000672, 2.825693, 34.263614], [0.000672, 2.825693, 42.255875], [2.826672, 0.000307, 22.275223], [2.826672, 0.000307, 30.267484], [2.826672, 0.000307, 38.259745], [2.826672, 0.000307, 46.252006], [5.651328, 2.826307, 30.267484], [5.651328, 2.826307, 38.259745], [5.651328, 2.826307, 46.252006]]}, "structure_after_relaxing_A": {"symbols": ["O", "O", "O", "O", "O", "O", "O", "O", "O", "O", "O", "O", "O", "O", "O", "O", "O", "O", "O", "O", "O", "O", "O", "O", "O", "O", "O", "O", "O", "O", "O", "O", "O", "Sc", "Sc", "Sc", "Sc", "Sc", "Sc", "Sc", "Sc", "Sc", "Sc", "Sc", "Bi", "Bi", "Bi", "Bi", "Bi", "Bi", "Bi", "Bi", "Bi", "Bi", "Bi", "O", "O", "O", "O", "O", "O", "O", "O", "O", "O", "O", "O", "O", "O", "O", "O", "O", "O", "O", "O", "O", "O", "O", "O", "O", "O", "O", "O", "O", "O", "O", "O", "O", "O", "O", "O", "O", "O", "O", "Nb", "Nb", "Nb", "Nb", "Nb", "Nb", "Nb", "Nb", "Nb", "Nb", "Nb", "Nb", "Nb", "K", "K", "K", "K", "K", "K", "K", "K", "K", "K", "K", "K", "K"], "cell": [[5.652, 0.0, 0.0], [0.0, 5.652, 0.0], [0.0, 0.0, 48.250071]], "positions": [[1.267141, 1.670586, 48.182983], [1.06234, 1.742966, 7.647841], [1.035159, 1.76597, 15.759929], [3.88834, 1.083034, 8.55232], [3.85257, 1.063253, 16.607419], [1.773554, 4.495048, 48.225075], [1.76366, 4.568966, 7.647841], [1.753204, 4.580099, 15.760274], [4.58966, 3.909034, 8.55232], [4.524824, 3.970576, 16.671244], [0.558216, 0.130254, 2.079266], [0.641438, 0.169965, 10.125101], [0.622796, 0.233059, 18.184903], [2.35342, 3.048882, 2.071379], [2.184562, 2.995965, 10.125101], [2.259261, 2.936775, 18.192645], [1.119722, 1.733032, 4.538217], [1.06234, 1.742966, 12.60236], [0.996757, 1.774356, 20.385773], [4.058956, 1.217637, 3.541317], [3.88834, 1.083034, 11.697882], [3.917407, 1.054129, 19.737958], [1.838737, 4.618331, 4.440881], [1.76366, 4.568966, 12.60236], [1.560663, 4.37057, 20.565385], [4.614372, 3.911452, 3.685341], [4.58966, 3.909034, 11.697882], [4.587836, 3.859172, 20.066795], [5.011852, 5.489772, 6.094257], [5.010562, 5.482035, 14.175141], [3.482464, 2.651441, 6.106323], [3.467438, 2.656035, 14.175141], [2.727619, 2.748906, 22.34759], [0.017942, -0.046822, 0.035963], [0.0, 0.0, 8.100081], [-0.0204, -0.010259, 16.174386], [2.826, 2.826, 8.100081], [2.854862, 2.840833, 16.184709], [-0.011175, 0.003357, 4.074982], [0.0, 0.0, 12.150121], [0.002907, 0.003831, 20.230499], [2.855963, 2.81187, 4.08587], [2.826, 2.826, 12.150121], [2.878022, 2.760837, 20.201394], [2.719989, 5.304566, 2.000105], [2.873962, 5.449672, 10.125101], [2.896554, 5.454127, 18.136721], [5.455638, 2.5568, 2.083579], [5.604038, 2.623672, 10.125101], [5.739159, 2.544109, 18.301694], [2.767533, 0.200329, 6.096544], [2.778038, 0.202328, 14.175141], [0.040056, 3.020755, 6.066029], [0.047962, 3.028328, 14.175141], [0.410825, 3.176543, 21.985207], [1.380495, 1.393135, 24.30483], [1.413109, 1.412932, 32.265329], [1.418907, 1.459592, 40.248804], [4.20825, 1.398054, 24.340987], [4.239109, 1.413068, 32.265769], [4.236581, 1.459991, 40.261037], [4.052785, 1.329409, 0.421095], [1.374111, 4.198604, 24.235009], [1.412891, 4.238932, 32.265329], [1.423558, 4.273822, 40.249401], [4.208532, 4.224649, 24.333575], [4.238891, 4.239068, 32.265769], [4.234399, 4.27396, 40.262603], [4.424637, 4.001794, 0.467415], [5.665946, 5.624715, 26.302434], [5.651492, 5.651653, 34.263614], [5.676916, 5.659698, 42.230373], [2.795871, 2.826767, 26.297859], [2.826508, 2.825653, 34.263614], [2.807439, 2.833183, 42.261429], [1.432901, 1.417565, 28.296324], [1.413109, 1.412932, 36.261899], [1.425846, 1.397634, 44.291326], [4.260612, 1.415425, 28.27414], [4.239109, 1.413068, 36.261459], [4.242524, 1.401825, 44.217283], [1.43689, 4.240018, 28.300198], [1.412891, 4.238932, 36.261899], [1.430676, 4.208694, 44.283149], [4.256681, 4.241412, 28.289384], [4.238891, 4.239068, 36.261459], [4.242114, 4.214472, 44.203667], [-0.114575, -0.085253, 22.353188], [0.004228, 0.000979, 30.279136], [0.000508, 0.000347, 38.259745], [-0.088496, -0.033265, 46.201515], [2.838397, 2.822703, 30.279632], [2.825492, 2.826347, 38.259745], [2.966603, 2.83026, 46.298422], [0.005184, 0.141392, 24.290751], [0.0, 0.0, 32.265549], [0.004318, -0.112081, 40.288646], [2.875876, 2.936459, 24.318589], [2.826, 2.826, 32.265549], [2.826909, 2.721225, 40.215064], [2.755662, 2.78685, -0.057892], [-0.135195, 0.005715, 28.278044], [0.0, 0.0, 36.261679], [0.001066, 0.124578, 44.31549], [2.690186, 2.833093, 28.295874], [2.826, 2.826, 36.261679], [2.842047, 2.945765, 44.176042], [2.781422, 5.68018, 26.305013], [2.825328, 5.651693, 34.263614], [2.829093, 5.666729, 42.244299], [-0.02437, 2.863126, 26.298755], [0.000672, 2.825693, 34.263614], [0.008297, 2.825329, 42.245662], [2.871507, 0.082109, 22.310944], [2.793288, 0.00215, 30.289066], [2.826672, 0.000307, 38.259745], [2.832163, 0.054926, 46.202779], [5.617554, 2.827437, 30.287993], [5.651328, 2.826307, 38.259745], [5.651731, 2.884808, 46.222879]]}}, "run_times": ["r²SCAN relaxation of a strained layer in the DFT code, 4 runs (20 atoms): 16 to 49 s each on 16 vCPUs (AMD EPYC, Intel Xeon).", "r²SCAN bands and permittivity of a strained layer in the DFT code, 2 runs (20 atoms): 78 to 170 s each on 16 vCPUs (Intel Xeon).", "r²SCAN, HSE06, dielectric-dependent hybrid and spin–orbit levels of a strained layer in the DFT code, 2 runs (20 atoms): 92 to 126 s each on 16 vCPUs (AMD EPYC).", "r²SCAN relaxation of the superlattice (120 atoms): 268 s on 16 vCPUs (AMD EPYC)."]}